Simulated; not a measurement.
{"formula": "K2LiMnO4", "space_group": "C2/m", "property": "refractive index and optical absorption", "method": {"name": "r²SCAN+U by independent particles, moved to HSE06's gap, without excitons, local fields, phonons or spin–orbit coupling", "program": "dft", "known_error": "We have no test on magnets, and in our tests on 54 other crystals with direct gaps over 1.2 eV, it missed the refractive index measured below the gap by 3% on average."}, "notes": ["In a magnet one shift for all transitions is crude, and those within an ion's own shell, which colour many such crystals, are missing.", "The onsets share the error of HSE06's gap. In our tests on 44 magnetic insulators of 3d metals, HSE06 missed the measured gap, mostly an edge of absorption, by 0.7 eV on average, and was usually too wide.", "Coordinates of k are in the reciprocal axes of the conventional cell.", "The remaining notes are on the crystal's structure and ground state.", "In our tests on oxides, the gap in r²SCAN with a U missed measured ones by 0.5 eV on average, and was about as often too wide as too narrow.", "r²SCAN+U can choose the wrong magnetic order, or give one to a crystal that really has none."], "caution": "The crystal's structure or ground state is in some doubt; see the notes after the results.", "structure": {"cell": {"a": 8.256, "b": 7.654, "c": 7.449, "beta": 90.48}, "sites": [["K", "4g", 0, 0.217, 0], ["K", "4i", 0.2997, 0, 0.3251], ["Li", "4h", 0, 0.1801, 0.5], ["Mn", "4i", 0.2855, 0, 0.7455], ["O", "4i", 0.0954, 0, 0.6564], ["O", "4i", 0.2768, 0, 0.9716], ["O", "8j", 0.115, 0.3208, 0.3276]], "relaxed_in": "r²SCAN+U (U = 1.7 eV on Mn)", "starting_structure": "a calculated one from the Open Quantum Materials Database"}, "values": {"refractive_index_at_long_wavelengths": 1.8, "electronic_permittivity": 3.25, "refractive_index_at_589_nm": 1.85, "refractive_index_at_589_nm_by_polarisation": {"along b": 1.85, "at 16° from a": 1.85, "at 16° from c": 1.87}, "birefringence_at_long_wavelengths": 0.022, "birefringence_at_589_nm": 0.022, "abbe_number": 20, "onset_of_direct_absorption_at_1_per_μm_eV": 3.66, "onset_above_band_gap_eV": 0.09, "onset_of_direct_absorption_at_10_per_μm_eV": 3.75, "direct_absorption_at_589_nm_per_μm": 0, "efficiency_of_an_ideal_solar_cell_0.5_μm_thick_by_direct_absorption_percent": 0.6}, "ground_state": {"method": "r²SCAN+U", "program": "dft", "energy_above_hull_meV_per_atom": 11, "magnetic_order": "ferromagnetic", "kind_of_order_is_decided_in_this_method": false}, "notes_on_the_results": {"notes": ["Every transition is moved up by 1.43 eV, which makes the least direct gap 3.66 eV, as in HSE06. The band gap in HSE06 is 3.58 eV, and without phonons nothing is absorbed between the two.", "The transition across r²SCAN+U's least direct gap, at the zone-boundary point k = (0.5, 0.5, −0.5), is weak: its Kane energy 2|p|²/m is 0.18 eV, as a mean over polarisations. The first transition at that point whose mean Kane energy is 1 eV or more lies 2.09 eV higher. But absorption is strong just above that gap, so the transition across the least direct gap doesn't describe the edge.", "The polarisations' onsets lie close together: their spread, from where one reaches 1 per μm to where all do, is 0.05 eV.", "Up to 11 eV, the mean ε₂, smoothed by 0.1 eV, has peaks of 1.7 at 3.9 eV, 3.8 at 6.5 eV, 4.2 at 7.5 eV and 4.0 at 8.7 eV.", "The remaining notes are on the crystal's structure and ground state.", "The magnetic order is undecided, since the lowest states are too close to rank with confidence.", "The gap depends on the order: in r²SCAN+U and on the same k-points, another state, with opposed spins and no net moment, has a gap that is 0.06 eV wider."]}, "run_times": {"this_property": ["HSE06 single point with band energies (16 atoms, 32 k-points, bands at 1 k-point, spin-polarised): 43 s on 16 vCPUs (Intel Xeon).", "r²SCAN+U single point with independent-particle optics (16 atoms, 196 k-points, 122 bands, k·p interpolation between the k-points, spin-polarised): 79 s on 16 vCPUs (Intel Xeon).", "r²SCAN+U single point with independent-particle optics (16 atoms, 196 k-points, 1 k-point for the optics, 34 empty bands, spin-polarised): 56 s on 16 vCPUs (Intel Xeon).", "Together these used 47 vCPU-minutes."]}}